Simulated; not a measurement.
{"formula": "SrUO2(TeO3)2", "space_group": "C2/m", "property": "orbital make-up of the electronic states", "method": {"name": "r²SCAN+rVV10, with Löwdin's projections of the states", "program": "our DFT code", "known_error": "In our tests on 61 crystals, our DFT code and VASP agreed within 0.05 eV on a centre and 1 point on a share nine times in ten, but another choice of orbitals often changes a share by 10 to 60% of itself, and typically moves a centre by 0.1 eV, or by 0.3 for an early metal's d and 0.7 for a metal's p."}, "notes": ["Our DFT code projects the states on free atoms' orbitals, made orthogonal by Löwdin's method, and our own script averages over energy, so counts and shares are approximate.", "A shell's centre is the mean energy of the middle 80% of its filled states, over all its element's atoms, and its marks are the means around their 10% and 90% points. Its count includes its share of the bonds, so a formally empty shell has one too.", "What a shell has below the lowest energy that is counted, as in the 2s bands of N, O and F, is left out, so its count can be short.", "Energies are from the valence-band top, and states are counted down to −12 eV, or −17 for Te 5s. A shell may have gaps between its marks, so its centre is a mean and needn't be a level. Weight in a distant band can pull a mark far out, and the centre too.", "In reality the 5f states of U are much changed by spin–orbit coupling and by correlation, which are left out, so their figures are only a rough guide.", "The shares of the highest filled and the lowest empty state are means over any states that are degenerate with them. Those within 0.3 eV can differ, since a flatter band nearby can outweigh that state.", "The rest of the states lies in shells that aren't named, such as most elements' outer s, or in no orbital, as between the atoms. Most metals' empty p shells aren't projected on, so their neighbours' counts and shares take in part of that weight.", "The empty d shell of Sr is projected on for the shares, and not for the counts.", "The d shells of Sr and U are wide enough to take in part of the neighbours' states, so their weight in the filled states can be too high.", "These states are calculated without spin–orbit coupling, which would split Te 5p.", "The remaining notes are on the crystal's structure and ground state.", "Where empty 5f levels set the gap, that in r²SCAN+rVV10 can be far narrower than a hybrid functional's, and we haven't tested it against measurement.", "With spin–orbit coupling a gap in r²SCAN+rVV10 is usually too narrow, so it needn't be nearer the real one than the gap without."], "values": {"filled_shells": {"U 6d": {"electrons_per_atom": 1.7, "centre_eV": -3.39, "lower_mark_eV": -5.0, "upper_mark_eV": -1.7}, "U 5f": {"electrons_per_atom": 2.6, "centre_eV": -1.78, "lower_mark_eV": -3.6, "upper_mark_eV": -0.4}, "Te 5s": {"electrons_per_atom": 1.4, "centre_eV": -7.63, "lower_mark_eV": -9.6, "upper_mark_eV": -0.6}, "Te 5p": {"electrons_per_atom": 1.9, "centre_eV": -3.74, "lower_mark_eV": -5.0, "upper_mark_eV": -0.9}, "O 2p": {"electrons_per_atom": 4.8, "centre_eV": -2.23, "lower_mark_eV": -4.7, "upper_mark_eV": -0.7}}, "shares_within_0.3_eV_of_the_valence_band_top_percent": {"O 2p": 59, "U 5f": 16, "Te 5p": 8, "Te 5s": 8, "Sr 4d": 1, "U 6d": 1, "the rest": 7}, "shares_within_0.3_eV_of_the_conduction_band_bottom_percent": {"U 5f": 96, "O 2p": 2, "Te 5p": 2, "the rest": 1}, "shares_of_the_highest_filled_state_percent": {"O 2p": 59, "U 5f": 20, "Te 5p": 7, "Te 5s": 7, "the rest": 7}, "shares_of_the_lowest_empty_state_percent": {"U 5f": 99}}, "structure": {"cell": {"a": 13.088, "b": 5.752, "c": 5.46, "beta": 110.96}, "sites": [["Sr", "2a", 0, 0, 0], ["U", "2d", 0, 0.5, 0.5], ["Te", "4i", 0.2126, 0, 0.7227], ["O", "4i", 0.1772, 0, 0.3657], ["O", "4i", 0.4299, 0, 0.7342], ["O", "8j", 0.1109, 0.2274, 0.7534]], "relaxed_in": "r²SCAN+rVV10", "starting_structure": "a calculated one from the Alexandria database"}, "ground_state": {"method": "r²SCAN+rVV10", "program": "our DFT code", "energy_above_hull_meV_per_atom": 28, "magnetic_order": "none"}, "run_times": {"this_property": ["Our DFT code, r²SCAN+rVV10 single point with density of states, 2 runs (12 atoms, 5×5×5 k-mesh, 11×11×11 k-mesh for the density of states): 45 to 53 s each on 16 vCPUs (Intel Xeon).", "Of these, the runs added for the analysis of the shells (methods run: r²SCAN+rVV10) used 12 vCPU-minutes.", "Of these, the runs added for the analysis of the band edges (methods run: r²SCAN+rVV10) used 14 vCPU-minutes.", "A calculation may also rest on runs that weren't added for it."]}}